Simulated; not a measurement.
{"formula": "Mn2VGa", "space_group": "Fm-3m", "property": "relaxed structure and ground state", "method": {"name": "B3LYP", "program": "dft", "in_general": "The crystal is relaxed with density functional theory in a plane-wave PAW code, using B3LYP, a hybrid functional that was fitted to molecules, with a fifth of exact exchange, with spin. DFT starts from a learned potential's guess (PET-MAD or PET-OMat) where that lies near the starting structure, and from the starting structure too where the guess goes far. A few collinear magnetic orders are tried wherever a moment survives, and the relaxation keeps the starting symmetry unless such an order lowers it. All this is at 0 K, for perfectly ordered crystals, without zero-point energy, spin–orbit coupling, a Hubbard U or long-range dispersion forces. Here r²SCAN relaxes each crystal first and searches its magnetic orders. B3LYP then relaxes it again on a coarser k-mesh, and its energy is corrected to the usual mesh by the change that r²SCAN shows between the two. In HSE06, where we tested it, that leaves an error of about 2 meV per atom in an insulator, and up to 20 in a metal. Where both functionals give a crystal no moments and a gap of over 0.15 eV, and r²SCAN shows that the coarser mesh displaces its structure, that is corrected in the same way.", "caveats": ["In a magnetic alloy or element, B3LYP has several states of the d orbitals, and one of lower symmetry may lie below this one. In our tests in HSE06 one did in four of eight such metals, by 0.04 to 0.21 eV per atom."]}, "notes": ["In a magnetic alloy or element, B3LYP has several states of the d orbitals, and one of lower symmetry may lie below this one. In our tests in HSE06 one did in four of eight such metals, by 0.04 to 0.21 eV per atom.", "B3LYP began from r²SCAN's result, and ran on a coarser k-mesh. Its energy is corrected to the usual mesh by the change that r²SCAN shows between the two, which in a metal leaves it uncertain by 5 to 20 meV per atom."], "structure": {"cell": {"a": 6.245}, "sites": [["Mn", "8c", 0.25, 0.25, 0.25], ["V", "4a", 0, 0, 0], ["Ga", "4b", 0.5, 0.5, 0.5]], "relaxed_in": "B3LYP", "starting_structure": "a calculated one from the Materials Project", "before_relaxation": {"space_group": "Fm-3m", "cell": {"a": 6.058}, "sites": [["Mn", "8c", 0.25, 0.25, 0.25], ["V", "4a", 0, 0, 0], ["Ga", "4b", 0.5, 0.5, 0.5]]}}, "values": {"volume_Å3_per_atom": 15.22, "density_g_per_cm3": 6.29, "band_gap_eV": 0.0, "magnetic_order": "ferrimagnetic", "net_spin_moment_μB_per_formula_unit": 5.02, "largest_atomic_spin_moment_μB": 3.84}, "notes_on_the_results": {"notes": ["Relaxed Mn₂VGa: space group Fm-3m, 4 atoms in the primitive cell, 15.22 Å³ per atom, 6.29 g/cm³", "Neighbours: Mn has 4 V at 2.70 Å, 4 Ga at 2.70 Å and 6 Mn at 3.12 Å. V has 8 Mn at 2.70 Å and 6 Ga at 3.12 Å. Ga has 8 Mn at 2.70 Å and 6 V at 3.12 Å.", "Formation energy: −0.302 eV per atom, from antiferromagnetic δ-Mn (space group Im-3m, not its usual form), bcc V (space group Im-3m) and α-Ga (space group Cmce).", "Magnetism: ferrimagnetic, with a net moment of 5.02 μB per formula unit (μ₀M = 0.960 T). Spins are opposed in all of the Mn–V pairs at 2.70 Å and in none of the Mn–Mn pairs at 3.12 Å. The moments within atomic spheres, whose radii are about 0.4 of each atom's shortest bond and so grow with it, are Mn 3.84, V −2.38, Ga −0.04 μB. This order is the lowest that a search in r²SCAN found from eight collinear starts.", "r²SCAN had relaxed the crystal to 13.85 Å³ per atom.", "Band gap (B3LYP): none, so it is a metal."]}, "run_times": {"this_calculation": ["r²SCAN single point, 2 runs (spin-polarised): 6 s (4 atoms, 6×6×6 k-mesh) and 20 s (8 atoms, 256 k-points, light settings) on 4 vCPUs (Intel Xeon).", "r²SCAN relaxation (4 atoms, 9×9×9 k-mesh, spin-polarised, 5 steps): 11 s on 4 vCPUs (Intel Xeon).", "r²SCAN relaxation, 2 runs (spin-polarised): 6 s (4 atoms, 16×16×16 k-mesh, 5 steps) and 6 s (8 atoms, 392 k-points, 7 steps) on 16 vCPUs (AMD EPYC).", "r²SCAN single point, 10 runs (spin-polarised): from 5 s (4 atoms, 8×8×8 k-mesh, light settings) to 22 s (8 atoms, 864 k-points) on 4 vCPUs, summing to 1.9 min.", "B3LYP single point, 2 runs (4 atoms, 432 k-points, spin-polarised): 81 to 99 s each on 16 vCPUs.", "B3LYP relaxation (4 atoms, 432 k-points, spin-polarised, 5 steps): 3.1 min on 16 vCPUs (AMD EPYC).", "Together these used 1.8 vCPU-hours."]}}